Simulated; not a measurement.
{"formula": "Y4PdPt3", "space_group": "Pm", "property": "surface energy and work function", "of": {"face": "(1 0 0)", "terminations": ["Y, with Pt at 0.10 Å beneath it as cut", "YPt, with YPt at 1.14 Å, Y at 2.73 Å and Pd at 2.81 Å beneath it as cut"]}, "method": {"name": "r²SCAN on a slab", "program": "dft", "known_error": "In our r²SCAN tests, work functions were 0.2 eV too low on average and up to 0.7 (37 faces of 16 crystals), and five elements' mean surface energies within 21% of measurement; compounds' are untested."}, "notes": ["The surface stress is rough: in our test on one face of a metal, it went from 0.8 to 1.9 N/m with the mesh and the thickness.", "The cut breaks 15.7 Y–Pt (2.91 to 3.03 Å), 6.3 Pt–Pt (2.90 Å), 6.3 Y–Y (3.68 Å) and 3.1 Y–Pd (2.89 Å) bonds per nm², for the two new faces together.", "The slab's two sides differ, so its energy and stress are their means, and any pair of numbers is in the order of the terminations.", "The slab is bare and stoichiometric. A learned potential (PET-OMat) chose its cut and starting positions, from which r²SCAN relaxed it, with its middle held. A reconstruction may have been missed, and no other thickness was tried.", "The values leave out spin–orbit coupling."], "values": {"mean_surface_energy_J_per_m2": 1.26, "work_function_eV": [3.19, 3.16], "mean_tensile_surface_stress_averaged_over_directions_N_per_m": 1.6, "outer_atoms_move_out_from_slab_middle_A": [{"Y": -0.13}, {"Pt": -0.16, "Y": -0.09}]}, "structure": {"cell": {"a": 5.55, "b": 4.516, "c": 7.055, "beta": 89.92}, "sites": [["Y", "1a", 0, 0, 0], ["Y", "1a", 0.2136, 0, 0.5017], ["Y", "1b", 0.4966, 0.5, 0.8627], ["Y", "1b", 0.7184, 0.5, 0.3706], ["Pd", "1a", 0.5111, 0, 0.1424], ["Pt", "1a", 0.7003, 0, 0.6415], ["Pt", "1b", 0.0103, 0.5, 0.7286], ["Pt", "1b", 0.2083, 0.5, 0.2248]], "relaxed_in": "r²SCAN", "starting_structure": "a calculated one from the Open Quantum Materials Database", "slab": {"atoms": 24, "thickness_A": 16.6, "surface_cell": {"a": 4.52, "b": 7.05, "gamma": 90.0}}}, "ground_state": {"method": "r²SCAN", "program": "dft", "energy_above_hull_meV_per_atom": 0, "magnetic_order": "none"}, "notes_on_the_results": {"notes": ["Another cut of this face gives 1.29 J/m², as the mean of its two sides."]}, "run_times": {"this_property": ["The learned potential PET-OMat, first guess at the structure, which DFT may not use (8 atoms): 8 s on 4 vCPUs (AMD EPYC).", "The learned potential PET-OMat, screening and relaxations of candidate slabs, 3 runs (at most 112 atoms): from 55 s (1 face) to 2.6 min (15 faces) on 16 vCPUs, summing to 4.6 min.", "r²SCAN relaxation in a fixed cell, 5 runs (cell with vacuum): from 27 s (16 atoms, 56 k-points, 4 steps) to 3.4 min (32 atoms, 28 k-points, 4 steps) on 16 vCPUs, summing to 6.0 min.", "r²SCAN single point, 8 runs: from 38 s (8 atoms, 1,200 k-points) to 2.7 min (32 atoms, 50 k-points, cell with vacuum) on 16 vCPUs (Intel Xeon), summing to 10 min.", "Together these used 5.6 vCPU-hours.", "These runs were for 5 cuts of its faces together."]}}